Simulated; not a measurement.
{"formula": "SnF2", "space_group": "C2/c", "property": "spin–orbit splittings at the band edges", "method": {"name": "r²SCAN with spin–orbit coupling", "program": "dft", "known_error": "In our tests on 11 semiconductors with no atom heavier than tellurium, r²SCAN's split-off energies were typically 5% under the measured ones (in Carrier and Wei, arXiv:cond-mat/0403409), while its gaps are usually too narrow, and its spin splittings have had only one test against measurement (Sakano et al., arXiv:1205.3005)."}, "notes": ["The bands, and so the gap, were made self-consistent with spin–orbit coupling, with no atom moved.", "The crystal has an inversion, which with time reversal keeps every level twofold, so no band's spins are split.", "Coordinates of k are in the reciprocal axes of the conventional cell.", "The remaining notes are on the crystal's structure and ground state.", "The gap of a halide in r²SCAN is typically 25 to 35% too narrow, by our tests."], "structure": {"cell": {"a": 13.313, "b": 4.889, "c": 13.771, "beta": 109.55}, "sites": [["Sn", "8f", 0.1178, 0.0292, 0.1859], ["Sn", "8f", 0.1273, 0.489, 0.9415], ["F", "8f", 0.0278, 0.3172, 0.5814], ["F", "8f", 0.1144, 0.2147, 0.8196], ["F", "8f", 0.1784, 0.1588, 0.0424], ["F", "8f", 0.2376, 0.2447, 0.6932]], "relaxed_in": "r²SCAN", "starting_structure": "a measured one from the Crystallography Open Database"}, "values": {"r²SCAN_gap_without_the_coupling_eV": 3.4, "r²SCAN_gap_with_the_coupling_eV": 3.38, "valence_top_at": "zone-boundary point k = (1, 0, 0)", "conduction_bottom_at": "zone-boundary point k = (1, 0, 0)", "valence_spin_splitting_meV": 0, "valence_spin_splitting_coefficient_α_eV_Å": 0, "conduction_spin_splitting_meV": 0, "conduction_spin_splitting_coefficient_α_eV_Å": 0}, "ground_state": {"method": "r²SCAN", "program": "dft", "energy_above_hull_meV_per_atom": 0, "magnetic_order": "none"}, "notes_on_the_results": {"notes": ["Without the coupling, neither edge is a threefold level that lies clear of the other bands, so no split-off energy is given."]}, "run_times": {"this_property": ["r²SCAN+SOC single point with band energies (24 atoms, 25 k-points, with a search for the band edges over many further k-points): 14 s on 16 vCPUs (AMD EPYC)."]}}